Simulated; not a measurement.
{"kind": "the pinning of a ferroelectric domain wall by a point defect", "material": "PbTiO₃", "phase": "the tetragonal perovskite (P4mm), whose non-polar parent is cubic", "condition": "a bulk crystal with a and b held at SrTiO₃'s measured lattice constant (doi:10.1007/s002690000103) and c relaxed, as in an epitaxial film", "wall": "180° wall on (100)", "defect": "Fe in place of Ti, with a charge of −1", "site": "at (0.5, 0.5, 0.5) of the non-polar parent's cell", "method": "Plane-wave PAW DFT at 0 K, with no applied field and no zero-point energy, in our DFT code, whose builds are named with the runs below. The main method is r²SCAN+rVV10, on whose forces the structures were relaxed. The periodic cell has 180 sites and two walls, and is 35 Å long. Its vectors are held at the clean cell's, midway through a step. The defect repeats every 7.8 Å along the wall, one to 65 Å², and every energy is for that area. A uniform background balances its charge, with no correction. Its images make a charged sheet, whose field can attract a wall that is more polarisable than a domain. One wall was put at 4 places, 3.9 Å apart. At each, the defect began on its own site, wherever the switching had carried that, and its diffusion wasn't searched. Deep in a domain the defect lies 9.8 Å or more from either wall. Each time DFT relaxed it, the learned potential PET-MAD then relaxed 11 shaken copies, and DFT tried the lowest other forms that it found, and those from the wall's other places, if any. A wall's stated distance leaves out any slide or lean of under a fifth of a step. At its lowest place, the host's moves and any empty site count from a clean cell whose wall lies only about there, which can shift them by 0.1 Å or more. A climbing elastic band joins each place to the next. It began on the clean wall's path, and on another too where PET-MAD found a lower one from other orders of the moving rows. The wall was held flat, so that all the rows of atoms in one plane reverse together, and PET-MAD proposed the band's steps. A wall that moves row by row meets lower barriers. The values in r²SCAN, PBEsol, LDA and HSE06 are single points on the main method's structures, which tend to agree better than separate relaxations would. In one test such points' barriers in the LDA and HSE06 changed by 15 mJ/m² with the cell's length, or about a fifth of a typical 180° wall's. Our DFT code's energies are on a shifted 3×3×1 k-mesh, where the relaxations and the images of the bands had 2×2×1, at a cutoff of 540 eV (510 in HSE06). Its search for lower electronic states was on for each of those points, and the defect's were spin-polarised.", "numerical_checks": "For 55 cases in AlN, GaN and ZnO, a cell of 1.5 or 2 times the area, with longer columns, changed 54 bindings by 0.012 eV on average (7% of their mean size, and 0.15 eV at most, though some under 0.04 eV rose by half or more), and one by 0.22 eV, or 46% (GaN's N vacancy with a charge of +3, which took another form in the wider cell). But the barrier through the defect, less the clean wall's, fell in 46 of the 47 that have one, on average by about 100% of its mean size, and in nine enough to change its sign. For three defects in PbTiO₃, at 2.25 times the area, those two changes were 27% and 87%. For six at HfO₂'s Pbca wall, at twice the area, they were 7% and 104%, and for a charged vacancy the second changed sign. At another of HfO₂'s (010) walls three bindings fell by 8 to 38%, most for a charged vacancy that had held the wall partway through a step. So barriers, and such bindings, hold only for the cell that is named. Other walls of fluorites, and the niobates, hadn't been compared so. In 16 cases VASP's bindings on the same structures differed by 4% on average. Three times as many shaken copies changed none of 15 defects in AlN, HfO₂ and PbTiO₃ by over 1 meV, but shakes can miss a lower form altogether. Only fluorites can have had such starts, and the method says if they did. ", "series": ["The 180° wall on (100), in PbTiO₃, a bulk crystal with a and b held at SrTiO₃'s measured lattice constant (doi:10.1007/s002690000103) and c relaxed, as in an epitaxial film, with a defect at (0.5, 0.5, 0.5) of the non-polar parent's cell, in a supercell of 180 sites, changing the defect"], "lab_check": "No measured barrier or binding energy was found, nor any directly measured wall energy, so those are unchecked. The check on walls' widths was missed. In the main method PbTiO₃'s 90° wall has a width 2ξ of 3.5 Å, against 10 to 15 Å imaged at room temperature (65 to 77% less), and its energy of 70 mJ/m² is 40% above an estimate from those images (both as quoted in arXiv:cond-mat/0109257). Its 180° wall on SrTiO₃'s lattice goes from −90% to +90% in 1.4 cells, against 2 to 3 (arXiv:2209.01912). BaTiO₃'s 90° wall couldn't be compared, since its unstrained tetragonal phase is unstable at 0 K. PbTiO₃'s c/a is 1.086 in the main method and 1.167 in plain r²SCAN, against 1.064 at room temperature (2 and 10% more; doi:10.1107/S2052520616005114). Fe paired with an oxygen vacancy pins walls more than Nb does, as the hardening of PZT suggests (PMC5458888).", "frame": "The wall lies in the xy plane, with the domain A above it and B below, and a step moves it upwards, so that B grows. From the non-polar parent, A's cations are shifted against its anions towards +x, and B's towards −x, and at a 90° wall both towards +z as well. A row is a line of atoms along x.", "meanings": "The binding energy is how far the lowest of the wall's places lies below the defect deep in the domain that it prefers. It's about zero or negative for a defect that repels the wall. The highest climb is the largest rise from any place to a later one as the wall passes, where steps beyond those calculated are taken to have the clean barrier.", "binding_energy_eV": {"r²SCAN+rVV10": 0.06, "r²SCAN": 0.062, "PBEsol": 0.046, "LDA": 0.053, "HSE06": 0.076}, "energy_deep_in_B_less_that_deep_in_A_eV": {"r²SCAN+rVV10": 0.001, "r²SCAN": 0.001, "PBEsol": 0.001, "LDA": 0.002, "HSE06": 0.001}, "clean_wall's_barrier_eV": {"r²SCAN+rVV10": 0.335, "r²SCAN": 0.348, "PBEsol": 0.336, "LDA": 0.379, "HSE06": 0.417}, "barrier_of_the_step_through_the_defect_upwards_and_downwards_eV": {"r²SCAN+rVV10": [0.231, 0.233], "r²SCAN": [0.243, 0.245], "PBEsol": [0.254, 0.256], "LDA": [0.307, 0.309], "HSE06": [0.282, 0.285]}, "highest_climb_to_pass_the_defect_upwards_and_downwards_eV": {"r²SCAN+rVV10": [0.395, 0.395], "r²SCAN": [0.411, 0.41], "PBEsol": [0.382, 0.381], "LDA": [0.434, 0.432], "HSE06": [0.494, 0.493]}, "agreement": "The methods agree on the sign of the defect's binding energy to the wall, and span 39% of the largest value. The methods agree on the sign of the barrier of the step through the defect, as the mean of its two directions, less the clean wall's, and span 48% of the largest value. The methods agree on the sign of the highest climb to pass the defect, in the harder direction, less the clean wall's barrier, and span 40% of the largest value.", "as_the_wall_passes": {"states": ["defect deep in A", "wall 5.9 Å below the defect", "top of band 1", "wall 2.0 Å below the defect", "top of band 2", "wall 2.0 Å above the defect", "top of band 3", "wall 5.9 Å above the defect", "defect deep in B"], "energies_eV": {"r²SCAN+rVV10": [0.0, -0.009, 0.29, -0.058, 0.173, -0.06, 0.29, -0.009, 0.001], "r²SCAN": [0.0, -0.01, 0.301, -0.06, 0.183, -0.062, 0.301, -0.009, 0.001], "PBEsol": [0.0, -0.009, 0.298, -0.044, 0.21, -0.046, 0.298, -0.009, 0.001], "LDA": [0.0, -0.01, 0.327, -0.051, 0.256, -0.053, 0.328, -0.009, 0.002], "HSE06": [0.0, -0.011, 0.357, -0.073, 0.209, -0.076, 0.357, -0.011, 0.001]}}, "in_r²SCAN+rVV10": {"clean_wall_energy_mJ_per_m2": 177, "single_domain": {"lattice_Å": {"a": 3.905, "c": 4.133}, "tensile_stress_GPa": {"a": 1.4, "c": 0.0}, "change_of_polarisation_as_the_wall_passes_by_Berry_phases_µC_per_cm2": 180.6}, "deep_in_A": {"Fe in place of Ti": {"distances_to_the_nearest_counter_ions_Å": [1.85, 2.01, 2.02, 2.03, 2.03, 2.43], "Bader_charge": 1.84, "moment_µB": 4.04}, "furthest_move_of_a_host_atom": "O, by 0.14 Å"}, "deep_in_B": {"Fe in place of Ti": {"distances_to_the_nearest_counter_ions_Å": [1.85, 2.01, 2.02, 2.03, 2.03, 2.43], "Bader_charge": 1.84, "moment_µB": 4.04}, "furthest_move_of_a_host_atom": "O, by 0.14 Å"}, "at_the_lowest_of_the_wall's_places": {"Fe in place of Ti": {"distances_to_the_nearest_counter_ions_Å": [1.9, 1.96, 2.0, 2.02, 2.06, 2.38], "Bader_charge": 1.85, "moment_µB": 4.05}, "furthest_move_of_a_host_atom": "Pb, by 0.15 Å"}}, "from_the_last_filled_level_to_the_first_empty_one_on_the_k-mesh_deep_in_A_deep_in_B_and_at_the_lowest_place_eV": {"r²SCAN+rVV10": [1.97, 1.97, 2.01], "HSE06": [3.2, 3.2, 3.18], "with_the_walls_and_no_defect": {"r²SCAN+rVV10": 2.45, "HSE06": 3.34}}, "structure_in_r²SCAN+rVV10": {"about": "The atoms within 3.9 Å of the defect at the lowest of the wall's places, in Å from it.", "atoms": ["Fe 0.000 0.000 0.000", "O -1.899 -0.100 0.071", "O 0.318 1.935 0.024", "O 0.318 -0.053 -1.976", "O 0.164 -0.132 2.009", "O 0.304 -2.034 0.017", "O 2.380 -0.074 0.059", "Pb -1.878 -1.749 1.917", "Pb 1.873 1.909 -1.909", "Pb 1.882 -1.933 -1.907", "Pb 2.139 -1.784 1.846", "Pb -1.885 2.085 1.966", "Pb 2.134 2.061 1.860", "Pb -2.233 -1.937 -1.915", "Pb -2.237 1.939 -1.941", "Ti -0.013 -0.039 -3.886", "Ti 0.001 3.894 0.007"]}, "run_times": ["r²SCAN+rVV10 relaxation of the unit cell in our DFT code, with starts or steps proposed by the learned potential PET-MAD, and its Berry phases, 2 runs (5 atoms): 31 to 37 s each on 8 vCPUs (AMD EPYC).", "r²SCAN+rVV10 relaxations and elastic bands of a clean wall in our DFT code, with starts or steps proposed by the learned potential PET-MAD (45 atoms): 1,074 s on 8 vCPUs (AMD EPYC).", "r²SCAN+rVV10 single points in our DFT code, with a search for lower electronic states (45 atoms): 263 s on 8 vCPUs (AMD EPYC).", "r²SCAN+rVV10 relaxations and elastic bands of the clean wall in the defect's cell, in our DFT code, with starts or steps proposed by the learned potential PET-MAD (180 atoms): 1,722 s on 60 vCPUs (Intel Xeon).", "r²SCAN+rVV10 relaxations of the defect with the wall at one place, in our DFT code, with starts or steps proposed by the learned potential PET-MAD, 6 runs (180 atoms): 251 to 351 s each on 32 vCPUs (AMD EPYC).", "r²SCAN+rVV10 relaxations in our DFT code, where the defect's forms at the wall's places differed, from each other's: 4 s on 32 vCPUs (AMD EPYC).", "r²SCAN+rVV10 elastic bands of one step of the wall, in our DFT code, with starts or steps proposed by the learned potential PET-MAD, 3 runs (180 atoms): 766 to 892 s each on 32 vCPUs (AMD EPYC).", "r²SCAN+rVV10 single points in our DFT code, with a search for lower electronic states, 2 runs (180 atoms): 710 to 4,982 s each on 32 vCPUs (AMD EPYC, Intel Xeon).", "r²SCAN single points in our DFT code, with a search for lower electronic states, 2 runs (180 atoms): 1,434 to 2,359 s each on 32 vCPUs (AMD EPYC, Intel Xeon).", "PBEsol single points in our DFT code, with a search for lower electronic states, 2 runs (180 atoms): 201 to 3,307 s each on 32 vCPUs (AMD EPYC, Intel Xeon).", "LDA single points in our DFT code, with a search for lower electronic states, 2 runs (180 atoms): 317 to 1,717 s each on 32 vCPUs (AMD EPYC).", "HSE06 single points in our DFT code, with a search for lower electronic states, 2 runs (180 atoms): 248 to 1,175 s each on one H100."]}